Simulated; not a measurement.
{"formula": "BiPdF6", "space_group": "Fm-3m", "property": "magnetic moments under pressure", "method": {"name": "r²SCAN, from cells of slightly less and more volume with the shape and atoms relaxed, at 0 K", "program": "dft", "known_error": "In our tests of r²SCAN on three strongly magnetic metals, the net moment's fall with pressure was within 12% of the measured one in two of them, but three times too small in YFe₂, and in 29 crystals whose d ln m/d ln V was 1 or more, another meta-GGA found no magnetic order in half, and typically differed by a factor of two in the rest."}, "notes": ["The values leave out spin–orbit coupling.", "The remaining notes are on the crystal's structure and ground state.", "Without a U, r²SCAN can turn an insulating oxide or halide with moments into a metal.", "r²SCAN can give a metal moments that are too large, or that the real one lacks, and can choose the wrong order."], "caution": "Some of these results are doubtful; see the notes after them.", "structure": {"cell": {"a": 8.494}, "sites": [["Bi", "4a", 0, 0, 0], ["Pd", "4b", 0.5, 0.5, 0.5], ["F", "24e", 0.2604, 0, 0]], "relaxed_in": "r²SCAN", "starting_structure": "a calculated one from the Alexandria database"}, "values": {"log_moment_slope_with_log_volume": null, "hydrostatic_bulk_modulus_GPa": null}, "ground_state": {"method": "r²SCAN", "program": "dft", "energy_above_hull_meV_per_atom": 95, "magnetic_order": "ferromagnetic"}, "notes_on_the_results": {"notes": ["Under pressure the cell has a strain that costs next to nothing, so no slope is given.", "Its elastic constants didn't settle whether the structure is mechanically stable, and these results are for it with its symmetry kept.", "The remaining notes are on the crystal's structure and ground state.", "A distortion to a lower symmetry strains the crystal by up to 0.4% and shifts atoms by up to 0.02 Å, which is averaged out in the structure that is given."]}, "run_times": {"this_property": ["r²SCAN relaxation in a fixed cell, 3 runs (8 atoms, 600 k-points, spin-polarised): from 8 s (1 step) to 25 s (7 steps) on 16 vCPUs, summing to 48 s."]}}